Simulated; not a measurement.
{"formula": "Na6H5Cl", "space_group": "C2/m", "property": "relaxed structure and formation energy", "method": {"name": "r²SCAN", "program": "dft", "known_error": "On compounds other than oxides and halides in our tests, it missed measured formation enthalpies by 0.06 eV per atom and volumes by 1.6% on average. Its competing phases and elements may have used any of our builds. Put on one zero, their energies agreed within 0.13 meV per atom in nine of ten, but about one magnetic run in fifty ended in another state."}, "notes": ["A learned potential took the relaxation's first steps, and DFT finished it. No distortion of lower symmetry was looked for, except any that an order of spins or orbitals brings, so the crystal may be unstable against one.", "The hull is built from a list of measured and predicted phases of these elements, in the same method. Most of those were relaxed by a learned potential and then loosely by DFT, which in a few left the potential's cell as it was.", "The formation energy leaves out zero-point energy, which matters with so much hydrogen.", "A label such as Na1 counts that element's sites, in the structure's order.", "The formation energy is relative to bcc Na, H₂ molecules and Cl₂ molecules.", "Our list of phases has no other structure of this formula, so none was compared.", "The gap in r²SCAN is typically 20 to 30% too narrow, by our tests."], "values": {"formation_energy_eV_per_atom": -0.56, "energy_above_hull_meV_per_atom": 30, "cohesive_energy_eV_per_atom": 2.18, "band_gap_eV": 4.67, "gap_is_direct": false, "least_direct_gap_eV": 4.74, "density_g_per_cm3": 1.58, "volume_Å3_per_atom": 15.59, "magnetic_order": "none", "dimensions_of_bonding": 3, "is_polar": false, "nearest_neighbours_Å": {"Na–H": 2.31, "Na–Cl": 2.66}, "neighbours": {"Na1": "5 H (1 at 2.31, 2 at 2.51 and 2 at 2.53 Å) and 1 Cl at 2.68 Å [NaH₅Cl octahedron, uneven bonds, angles 86 to 94°]", "Na2": "5 H at 2.32 to 2.55 Å and 1 Cl at 2.66 Å [NaH₅Cl octahedron, uneven bonds, angles 85 to 95°]", "H1": "6 Na (2 at 2.31 and 4 at 2.55 Å)", "H2": "6 Na (2 at 2.32, 2 at 2.53 and 2 at 2.55 Å)", "H3": "6 Na (2 at 2.44, 2 at 2.46 and 2 at 2.51 Å)", "Cl": "6 Na (4 at 2.66 and 2 at 2.68 Å)"}, "shortest_distances_of_other_pairs_Å": {"Na–Na": 3.38}, "lowest_mixture_of_other_formulas": [{"formula": "NaH", "space_group": "Fm-3m", "share_of_atoms": 0.833, "formation_energy_eV_per_atom": -0.288, "structure_is_from": "the Materials Project"}, {"formula": "NaCl", "space_group": "Fm-3m", "share_of_atoms": 0.167, "formation_energy_eV_per_atom": -2.098, "structure_is_from": "the Materials Project"}], "energy_above_that_mixture_meV_per_atom": 30}, "structure": {"cell": {"a": 6.123, "b": 10.636, "c": 6.092, "beta": 109.39}, "sites": [["Na", "4i", 0.2319, 0, 0.769], ["Na", "8j", 0.2332, 0.18, 0.2448], ["H", "2a", 0, 0, 0], ["H", "4g", 0, 0.3301, 0], ["H", "4h", 0, 0.1669, 0.5], ["Cl", "2d", 0, 0.5, 0.5]], "relaxed_in": "r²SCAN", "before_relaxation": {"source": "a calculated one from the Alexandria database", "space_group": "C2/m", "cell": {"a": 6.142, "b": 10.658, "c": 6.104, "beta": 109.37}, "sites": [["Na", "4i", 0.2315, 0, 0.7707], ["Na", "8j", 0.2315, 0.1808, 0.2446], ["H", "2a", 0, 0, 0], ["H", "4g", 0, 0.33, 0], ["H", "4h", 0, 0.1667, 0.5], ["Cl", "2d", 0, 0.5, 0.5]]}}, "notes_on_the_results": {"notes": ["Through its 5 H and 1 Cl, each Na shares edges with 12 Na, and corners with 6 Na (Na–H/Cl–Na 173 to 180°).", "The relaxed crystal is itself among the listed phases, one from Alexandria.", "No moments survive from a start with parallel spins.", "The band gap is indirect, from a point near k = (0.3, 0, 0.3) to the zone-boundary point k = (0, 1, 0). The least direct gap lies at a point near k = (0, 0.69, 0). Here k is in the reciprocal axes of the conventional cell."]}, "run_times": {"relaxation_and_ground_state": ["The learned potential PET-MAD, first guess at the structure, which DFT may not use (12 atoms): 16 s on 4 vCPUs (AMD EPYC).", "r²SCAN single point (12 atoms, 60 k-points, spin-polarised): 16 s on 4 vCPUs (Intel Xeon).", "r²SCAN relaxation (12 atoms, 60 k-points, 6 steps): 15 s on 4 vCPUs (Intel Xeon).", "r²SCAN relaxation (12 atoms, 6×6×6 k-mesh, 2 steps): 7 s on 16 vCPUs (Intel Xeon).", "r²SCAN single point with band energies (12 atoms, 60 k-points, bands at 95 k-points): 9 s on 16 vCPUs (Intel Xeon).", "r²SCAN single point with band energies, 2 runs (12 atoms, 60 k-points): 7 s (bands at 26 k-points) and 7 s (bands at 16 k-points) on 4 vCPUs (Intel Xeon).", "Together these used 8.3 vCPU-minutes."]}}